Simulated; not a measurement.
{"formula": "Ba2ScSnSe5", "space_group": "Cmc2_1", "property": "Mössbauer parameters", "of": {"nucleus": "119Sn"}, "method": {"name": "r²SCAN+rVV10", "program": "dft", "known_error": "In our tests its isomer shifts missed 27 measured ones by 0.12 mm/s on average, and its splittings were typically a quarter off, and too large for tin(II)."}, "notes": ["The parameters are for atoms at rest. Velocities are for the γ ray of 23.87 keV. The splitting has the sign of eQVzz, for the excited level's tabulated quadrupole moment Q of −132 mb (Stone, IAEA, INDC(NDS)-0833, 2021).", "The isomer shift is against CaSnO₃ or SnO₂, from the density at the nucleus by a straight line that is fitted to the measured shifts of 27 sites. How well it ranks similar crystals hasn't been tested.", "Spin–orbit coupling is left out, which can move the gradients at and beside Sn. In our tests it moved some heavy elements' by next to nothing, and Bi's in Bi₂Se₃ by over half.", "Where the asymmetry is near 1, the signs and Vzz's axis say little."], "values": {"sites": {"Sn": {"isomer_shift_mm_per_s": 2.81, "quadrupole_splitting_mm_per_s": 0.96, "Vzz_1e21_V_per_m2": -10.3, "asymmetry": 0.88, "Vzz_axis": "towards a neighbouring Se"}}}, "structure": {"cell": {"a": 4.282, "b": 18.288, "c": 13.31}, "sites": [["Ba", "4a", 0, 0.1148, 0], ["Ba", "4a", 0, 0.1402, 0.372], ["Sc", "4a", 0, 0.2111, 0.6608], ["Sn", "4a", 0, 0.4578, 0.2365], ["Se", "4a", 0, 0.0568, 0.6167], ["Se", "4a", 0, 0.2871, 0.0322], ["Se", "4a", 0, 0.3167, 0.3016], ["Se", "4a", 0, 0.3537, 0.6831], ["Se", "4a", 0, 0.4906, 0.9212]], "relaxed_in": "r²SCAN+rVV10", "starting_structure": "a calculated one from the Alexandria database"}, "ground_state": {"method": "r²SCAN+rVV10", "program": "dft", "energy_above_hull_meV_per_atom": 73, "magnetic_order": "none"}, "notes_on_the_results": {"notes": ["By Löwdin's projections, Sn's valence shell holds 1.59 s and 1.93 p electrons, of which the p orbital along the axis of Vzz holds 0.68 electrons, and the two across it 0.63 each on average. These counts move charge from anions to cations, so they compare only between sites with like neighbours, and to about 0.03 electron. In our tests an imbalance of under 0.2 electron followed the gradient poorly. In a few test crystals an s electron was worth about +3.6 mm/s of shift, and a p electron −0.4."]}, "run_times": {"this_property": ["r²SCAN+rVV10 single point with electric field gradients, 2 runs (18 atoms): 51 s (180 k-points) and 88 s (432 k-points) on 16 vCPUs (AMD EPYC).", "r²SCAN+rVV10 single point (18 atoms, 180 k-points): 81 s on 16 vCPUs (AMD EPYC).", "Together these used 59 vCPU-minutes."]}}